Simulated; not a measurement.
{"formula": "Ti2O3", "space_group": "R-3c", "property": "sound speeds, the Debye temperature, and rough estimates of the thermal conductivity", "method": {"name": "Christoffel's equation for sound, starting from the crystal as relaxed in revPBE", "program": "dft", "run_in": "revPBE", "by_quantity": ["Debye temperature, longitudinal speed of sound, transverse speed of sound: revPBE, from the elastic constants"], "in_general": "The elastic constants, from strained cells in the ground state's own method, give the speeds and the Debye temperature. Cahill's model gives the conductivity of a glass, and Slack's formula a rough one for the crystal, with no scattering calculated and the anharmonicity guessed from Poisson's ratio. In our test on 51 measured crystals, with r²SCAN's elastic constants, Slack's was typically off by a factor of 2.6, either way. The ground state's own program gives the stresses. Our own scripts fit the elastic constants to them, and apply the published formulas."}, "values": {"longitudinal_sound_speed_of_a_polycrystal_in_km/s": 8.39, "shear_sound_speed_of_a_polycrystal_in_km/s": 4.37, "Debye_mean_of_the_sound_speeds_in_km/s": 4.88, "highest_sound_speed_in_any_direction_in_km/s": 8.54, "lowest_sound_speed_in_any_direction_in_km/s": 4.16, "acoustic_impedance_of_a_polycrystal_in_MRayl": 37.4, "Debye_temperature_from_the_elastic_constants_in_K": 660, "least_lattice_thermal_conductivity_at_300_K_by_Cahill's_model_in_W/(m_K)": 1.44, "lattice_thermal_conductivity_at_300_K_by_Slack's_formula_in_W/(m_K)": null}, "structure": {"cell": {"a": 5.135, "c": 14.063}, "sites": [["Ti", "12c", 0, 0, 0.1552], ["O", "18e", 0.3125, 0, 0.25]], "relaxed_in": "revPBE", "starting_structure": "a measured one from the Crystallography Open Database"}, "notes_on_the_results": {"notes": ["Sound, from the elastic constants by the DFT code's revPBE: in a polycrystal 8.39 km/s lengthwise and 4.37 in shear, from a bulk modulus of 200 GPa, a shear modulus of 85.0 GPa and a density of 4.46 g/cm³. Its acoustic impedance is 37.4 MRayl.", "The three waves' speeds in km/s are 8.40, 4.58 and 4.30 along a; 8.10, 4.49 and 4.49 along c. Over all directions they range from 4.16 to 8.54.", "Debye temperature: 660 K, from a mean speed of 4.88 km/s, which is over the single crystal's directions and weights the slowest waves most.", "Cahill's model gives 1.44 W/(m K) at 300 K for the conductivity that its lattice would have as a glass, which is roughly the least that it could have.", "In revPBE it is a metal, whose electrons carry and scatter heat, so Slack's estimate is left out."]}, "run_times": {"this_calculation": ["revPBE relaxation in a fixed cell for the elastic constants, 4 runs (10 atoms, 13×13×13 k-mesh): from 72 s (6 steps) to 81 s (5 steps) on 16 vCPUs, summing to 5.2 min."]}}